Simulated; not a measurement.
{"formula": "Na2PmDyTe4", "space_group": "P2/m", "property": "effective masses", "method": {"name": "r²SCAN+rVV10 without spin–orbit coupling or phonons, as the bare bands' conductivity masses, averaged over each edge's carriers at 300 K", "program": "Our DFT code and BoltzTraP2 26.3.1", "known_error": "We have no test with 4f electrons in the core, and in our tests against HSE06 with spin–orbit coupling, r²SCAN's mean masses were 8% off for the electrons of 12 semiconductors and 13% off for the holes of nine, which were mostly too light."}, "notes": ["A carrier's mass is the harmonic mean over directions.", "The distance to the next band is the least at one k-point, among the states within 0.1 eV of the edge.", "Spin–orbit coupling on its heavy atoms can change the masses markedly.", "Real 4f levels, which are left out, can lie within the gap, and then take the place of a band edge.", "Coordinates of k are in the reciprocal axes of the conventional cell.", "The remaining notes are on the crystal's structure and ground state.", "Pm and Dy are calculated as trivalent, with their 4f electrons held in the core, so those moments and levels are left out. Their PAW files are pslibrary's, regenerated with an added f projector that was set by agreement with VASP.", "The gap in r²SCAN+rVV10 is typically 20 to 30% too narrow, by our tests.", "With spin–orbit coupling a gap in r²SCAN+rVV10 is usually too narrow, so it needn't be nearer the real one than the gap without.", "The ground state's values with spin–orbit coupling are our DFT code's without it, plus the changes that VASP finds in r²SCAN, since our DFT code can't add it with our PAW files that hold 4f electrons in the core."], "caution": "The crystal's structure or ground state is in some doubt; see the notes after the results.", "values": {"electron_mass_mₑ": 0.47, "electron_masses_by_direction_mₑ": {"along b": 0.4, "along a": 0.43, "normal to the ab plane": 0.63}, "electron_density_of_states_mass_mₑ": 0.99, "effective_density_of_conduction_states_at_300_K_per_cm3": 2.5e+19, "conduction_bottom_at": "zone-boundary point k = (0.5, 0.5, −0.5)", "distance_to_the_next_conduction_band_eV": 0.02, "hole_mass_mₑ": 0.54, "hole_masses_by_direction_mₑ": {"along a": 0.39, "along b": 0.4, "normal to the ab plane": 2.1}, "hole_density_of_states_mass_mₑ": 0.99, "effective_density_of_valence_states_at_300_K_per_cm3": 2.5e+19, "valence_top_at": "Γ", "distance_to_the_next_valence_band_eV": 0.0}, "structure": {"cell": {"a": 7.687, "b": 4.44, "c": 7.859, "beta": 109.03}, "sites": [["Na", "1a", 0, 0, 0], ["Na", "1e", 0.5, 0.5, 0], ["Pm", "1f", 0, 0.5, 0.5], ["Dy", "1g", 0.5, 0, 0.5], ["Te", "2m", 0.2522, 0, 0.7399], ["Te", "2n", 0.2599, 0.5, 0.2633]], "relaxed_in": "r²SCAN+rVV10", "starting_structure": "a calculated one from the Alexandria database"}, "ground_state": {"method": "r²SCAN+rVV10", "program": "our DFT code", "energy_above_hull_meV_per_atom": 2, "magnetic_order_without_4f_moments": "none"}, "notes_on_the_results": {"notes": ["The conduction band comes within 0.02 eV of its bottom at Γ too.", "The remaining notes are on the crystal's structure and ground state.", "The ground state's band edges weren't searched for again with spin–orbit coupling, so its gap with that may be too wide."]}, "run_times": {"this_property": ["Our DFT code, r²SCAN+rVV10 single point with band energies, 5 runs (8 atoms, 36 k-points): from 7 s (bands at 72 k-points) to 39 s (bands at 320 k-points) on 16 vCPUs (Intel Xeon), summing to 1.8 min.", "Our DFT code, r²SCAN+rVV10 single point with band energies (8 atoms, 36 k-points, bands at 47 k-points): 30 s on 4 vCPUs (Intel Xeon).", "BoltzTraP2, band interpolation and Boltzmann transport (8 atoms, 5 bands, 622 irreducible k-points): 22 s on 4 vCPUs (AMD EPYC).", "Together these used 32 vCPU-minutes."]}}